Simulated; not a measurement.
{"conductor": "TiSi2 (C54)", "space_group": "Fddd (70)", "shape": "a free-standing (001) film", "atoms_in_the_bare_cut's_repeat": "Ti14Si28", "cover_on_the_upper_face": "F", "nominal_thickness_nm_at_r²SCAN's_lattice": 2.98, "series": ["The (001) films of TiSi2 (C54), with F on the upper face", "Covers on the 2.98 nm (001) film of TiSi2 (C54)"], "about": "The ballistic conductance counts the channels that are open along the current, with the atoms at rest. It's the most that this perfect periodic structure could pass, with ideal contacts, and isn't a resistivity: a real line conducts far less once it's longer than a mean free path, and roughness can scatter its surface's states most.", "method": "Plane-wave PAW DFT in VASP, in r²SCAN, PBEsol and RPBE, at 450 eV, with the datasets F, Si and Ti_pv, about 13 Å of vacuum and no dipole correction. The structure is r²SCAN's, and in PBEsol and RPBE it's scaled evenly to that method's own bulk volume, without being relaxed again. The self-consistent run, which gives the work function, has a Gaussian smearing of 0.06 eV, and k-points that span 60 Å or more. In its fixed potential we took the bands and their slopes at 240 k-points in r²SCAN. Our own script then continued each level linearly across its cell of that mesh, found the chemical potential at 300 K, and averaged the number of open channels over the electrons' energies. The bulk's values are calculated likewise, along the same direction. The nominal thickness is that of a layer that holds the conductor's atoms at the bulk's mean volume for an atom. The adsorption energy is over the bare film and half of a molecule of F2, at 0 K and with no zero-point energy, so a negative one binds. 1 fΩ m² is 10⁻¹⁵ Ω m², and one quantum is 77.5 µS.", "structure_found_by": "It's a flat cut through the crystal. It keeps r²SCAN's bulk lattice along its plane, in the shortest repeat. PBEsol relaxed all its atoms, both as cut and from a shaken start with no symmetry. The shaken one ended no lower, to within 11 meV, so r²SCAN then relaxed the other. Longer repeats and other packings weren't searched, so it needn't be the lowest form, and a real film might reconstruct or break up. One F atom in each repeat was then set on the upper face at 6 places in turn, and the whole film was shaken and relaxed in PBEsol. Those ended up to 0.47 eV apart, and r²SCAN relaxed the lowest, in any symmetry that it nearly had and that cost it no energy. Other coverages, other orders and starts beneath the face weren't tried. The cover has one atom in each repeat of the bare film, or 5.1 per nm². It's perfectly ordered, so it changes the bands but scatters nothing. Its atoms lie 4.8 Å apart, in rows that are 4.1 Å apart and run at 0° to [1-10] and 60° to [100]. r²SCAN's relaxation has 0.1 eV of smearing, and k-points that span 40 Å or more. With those it also tried a start with parallel moments and one with mixed signs. No moment of 0.1 μB stayed that lowers the cell by 3 meV, so the final runs start with no spin.", "tests": "Our sums gave free electrons' exact conductance within 1% in one, two and three dimensions, but they can miscount at a node or a small gap, usually upwards, unless the mesh there is very fine. Several metals' bulk conductances are within about 1% of those that a second code, our DFT code, gave by another method, and CoSi's and CuAl2's within 3%. A finer mesh moved most tested bulks' by at most about 1%. In seven films, of Cu, Ru, Mo, NiAl, MoP, CoSi and NbAs, a cutoff of 600 eV, 5 Å more vacuum, denser k-points or a finer mesh for the bands moved r²SCAN's conductance by at most 1.1%, its excess energy by 0.4% and its work function by 0.03 eV (0.7%). ", "lab_check": "The conductance hasn't been checked against measurements. The work functions missed our check, on 24 clean faces of ten elements, in films of 1.5 nm or more, against Derry, Kern and Worth's recommended values (as arXiv:1902.07811 quotes them). On average r²SCAN's were 0.28 eV (5.9%) off, PBEsol's 0.20 eV (4.2%) and RPBE's 0.41 eV (8.7%), mostly too low, where our mark was 5%. Their changes between faces were 38 to 43% off, against a mark of 35%, though about 89% had the right sign.", "results": {"r²SCAN": {"ballistic_conductance_along": {"[1-10]": {"in_quanta_of_2e2_over_h_per_nm_of_width": 17.6, "per_area_of_the_cross_section_per_fOhm_m2": 0.458, "the_bulk's_per_fOhm_m2": 0.622, "over_the_bulk's": 0.737, "over_the_bare_film's": 0.977, "quanta_with_the_chemical_potential_shifted_by_eV": {"-0.2": 19.9, "-0.1": 19.3, "+0.1": 16.5, "+0.2": 16.7}, "conductivity_over_the_bulk's_if_all_states_had_one_lifetime": 0.561}, "[100]": {"in_quanta_of_2e2_over_h_per_nm_of_width": 20.4, "per_area_of_the_cross_section_per_fOhm_m2": 0.53, "the_bulk's_per_fOhm_m2": 0.669, "over_the_bulk's": 0.792, "over_the_bare_film's": 0.973, "quanta_with_the_chemical_potential_shifted_by_eV": {"-0.2": 23.5, "-0.1": 22.3, "+0.1": 19.1, "+0.2": 19.0}, "conductivity_over_the_bulk's_if_all_states_had_one_lifetime": 0.634}}, "density_of_states_at_the_chemical_potential_per_eV_and_atom_of_the_conductor": 0.371, "the_bulk's_density_of_states": 0.356, "mean_of_the_two_faces'_work_functions_eV": 4.68, "adsorption_energy_eV_per_atom": -4.66}, "PBEsol": {"lengths_scaled_by": 0.9958, "ballistic_conductance_along": {"[1-10]": {"in_quanta_of_2e2_over_h_per_nm_of_width": 17.7, "per_area_of_the_cross_section_per_fOhm_m2": 0.46, "the_bulk's_per_fOhm_m2": 0.624, "over_the_bulk's": 0.737, "over_the_bare_film's": 0.976, "quanta_with_the_chemical_potential_shifted_by_eV": {"-0.2": 20.2, "-0.1": 19.5, "+0.1": 16.3, "+0.2": 16.5}, "conductivity_over_the_bulk's_if_all_states_had_one_lifetime": 0.559}, "[100]": {"in_quanta_of_2e2_over_h_per_nm_of_width": 20.4, "per_area_of_the_cross_section_per_fOhm_m2": 0.533, "the_bulk's_per_fOhm_m2": 0.672, "over_the_bulk's": 0.793, "over_the_bare_film's": 0.976, "quanta_with_the_chemical_potential_shifted_by_eV": {"-0.2": 23.8, "-0.1": 22.5, "+0.1": 18.9, "+0.2": 18.6}, "conductivity_over_the_bulk's_if_all_states_had_one_lifetime": 0.63}}, "density_of_states_at_the_chemical_potential_per_eV_and_atom_of_the_conductor": 0.396, "the_bulk's_density_of_states": 0.38, "mean_of_the_two_faces'_work_functions_eV": 4.66, "adsorption_energy_eV_per_atom": -4.42}, "RPBE": {"lengths_scaled_by": 1.0101, "ballistic_conductance_along": {"[1-10]": {"in_quanta_of_2e2_over_h_per_nm_of_width": 17.7, "per_area_of_the_cross_section_per_fOhm_m2": 0.456, "the_bulk's_per_fOhm_m2": 0.613, "over_the_bulk's": 0.743, "over_the_bare_film's": 0.972, "quanta_with_the_chemical_potential_shifted_by_eV": {"-0.2": 20.1, "-0.1": 19.3, "+0.1": 16.7, "+0.2": 16.8}, "conductivity_over_the_bulk's_if_all_states_had_one_lifetime": 0.561}, "[100]": {"in_quanta_of_2e2_over_h_per_nm_of_width": 20.5, "per_area_of_the_cross_section_per_fOhm_m2": 0.526, "the_bulk's_per_fOhm_m2": 0.661, "over_the_bulk's": 0.795, "over_the_bare_film's": 0.964, "quanta_with_the_chemical_potential_shifted_by_eV": {"-0.2": 23.7, "-0.1": 22.3, "+0.1": 19.4, "+0.2": 18.9}, "conductivity_over_the_bulk's_if_all_states_had_one_lifetime": 0.633}}, "density_of_states_at_the_chemical_potential_per_eV_and_atom_of_the_conductor": 0.42, "the_bulk's_density_of_states": 0.397, "mean_of_the_two_faces'_work_functions_eV": 4.56, "adsorption_energy_eV_per_atom": -4.26}}, "agreement_on_the_conductance_per_area": {"[1-10]": {"range_across_methods_as_percent_of_their_mean": 1, "it_is": "below the bulk's in every method"}, "[100]": {"range_across_methods_as_percent_of_their_mean": 1, "it_is": "below the bulk's in every method"}}, "inside_the_film": {"about": "In r²SCAN. The shares of the conductance along [1-10] weigh each state by its projections on the atoms' spheres, which favour d orbitals.", "layers": 14, "spacings_of_the_top_layers_in_the_bulk_and_here_A": [[2.131, 2.158], [2.131, 2.146], [2.131, 2.128]], "the_cover": {"atoms_per_nm2": 5.1, "height_over_the_conductor's_highest_atom_A": 1.8, "bonds_within_1.25_times_its_shortest_A": {"Ti": [1.8]}, "percent_of_the_conductance": 0.4}, "percent_of_the_conductance_by_layer_from_the_top": [["TiSi2", 5.7], ["TiSi2", 6.7], ["TiSi2", 6.3], ["TiSi2", 6.9], ["TiSi2", 7.6], ["TiSi2", 7.8], ["TiSi2", 7.9], ["TiSi2", 7.7], ["TiSi2", 7.3], ["TiSi2", 6.6], ["TiSi2", 6.3], ["TiSi2", 6.4], ["TiSi2", 5.9], ["TiSi2", 10.5]], "surface_states": {"about": "States with over three quarters of their weight within 5 Å of the outermost atoms. We haven't tested which of them are topological.", "percent_of_the_conductance": 3, "percent_of_the_atoms_that_lie_there": 37}}, "structure_in_r²SCAN": {"repeat_A": [[4.7607, 0.0, 0.0], [-2.3597, 4.1347, 0.0]], "currents'_directions": {"[1-10]": [1.0, 0.0, 0.0], "[100]": [0.502, 0.865, 0.0]}, "atoms_A": [["Si", 4.895, -5.516, 7.49], ["Si", 4.661, -2.848, 7.49], ["Ti", 2.398, -4.182, 7.473], ["Si", 5.942, -4.849, 9.619], ["Si", 3.614, -3.515, 9.619], ["Ti", 3.578, -6.25, 9.558], ["Si", 6.012, -3.495, 11.74], ["Si", 3.544, -4.869, 11.74], ["Ti", 5.958, -6.25, 11.741], ["Si", 2.375, -2.785, 13.867], ["Si", 7.181, -5.58, 13.867], ["Ti", 4.778, -4.182, 13.858], ["Si", 4.803, -5.575, 15.993], ["Si", 4.753, -2.789, 15.993], ["Ti", 2.398, -4.182, 15.99], ["Si", 5.935, -4.853, 18.122], ["Si", 3.622, -3.511, 18.122], ["Ti", 3.578, -6.25, 18.121], ["Si", 6.003, -3.51, 20.251], ["Si", 3.553, -4.854, 20.251], ["Ti", 5.958, -6.25, 20.252], ["Si", 2.375, -2.787, 22.382], ["Si", 7.181, -5.578, 22.382], ["Ti", 4.778, -4.182, 22.379], ["Si", 4.801, -5.578, 24.507], ["Si", 4.755, -2.787, 24.507], ["Ti", 2.398, -4.182, 24.512], ["Si", 5.932, -4.856, 26.64], ["Si", 3.624, -3.508, 26.64], ["Ti", 3.578, -6.25, 26.634], ["Si", 6.002, -3.514, 28.764], ["Si", 3.554, -4.85, 28.764], ["Ti", 5.958, -6.25, 28.771], ["Si", 2.369, -2.792, 30.889], ["Si", 7.187, -5.572, 30.889], ["Ti", 4.778, -4.182, 30.905], ["Si", 4.762, -5.585, 33.033], ["Si", 4.794, -2.779, 33.033], ["Ti", 2.398, -4.182, 33.055], ["Si", 5.837, -4.926, 35.107], ["Si", 3.719, -3.438, 35.107], ["Ti", 3.578, -6.25, 35.378], ["F", -1.142, 2.02, 37.176]]}, "run_times": ["r²SCAN relaxation of a bulk crystal, in VASP, 2 runs (6 atoms): 101 to 345 s each on 16 vCPUs (AMD EPYC).", "r²SCAN bands of a bulk crystal, in VASP (6 atoms): 865 s on 32 vCPUs (AMD EPYC).", "PBEsol relaxation of a bulk crystal, in VASP, 2 runs (6 atoms): 52 to 232 s each on 16 vCPUs (AMD EPYC).", "PBEsol bands of a bulk crystal, in VASP (6 atoms): 338 s on 32 vCPUs (Intel Xeon).", "RPBE relaxation of a bulk crystal, in VASP, 2 runs (6 atoms): 48 to 154 s each on 16 vCPUs (AMD EPYC).", "RPBE bands of a bulk crystal, in VASP (6 atoms): 447 s on 32 vCPUs (AMD EPYC).", "PBEsol relaxation of a film, in VASP, 9 runs (42 to 43 atoms): 1,809 to 13,111 s each on 32 vCPUs (AMD EPYC, Intel Xeon).", "r²SCAN relaxation of a film, in VASP, 2 runs (42 to 43 atoms): 7,951 to 14,765 s each on 32 vCPUs (Intel Xeon).", "r²SCAN single point of a film, in VASP, 5 runs (42 to 43 atoms): 3,759 to 22,429 s each on 32 vCPUs (AMD EPYC, Intel Xeon).", "r²SCAN bands of a film, in VASP, 2 runs (42 to 43 atoms): 10,430 to 20,759 s each on 32 vCPUs (AMD EPYC).", "r²SCAN single point of a bulk crystal, in VASP (6 atoms): 268 s on 16 vCPUs (Intel Xeon).", "PBEsol bands of a film, in VASP, 2 runs (42 to 43 atoms): 7,324 to 9,903 s each on 32 vCPUs (AMD EPYC).", "PBEsol single point of a bulk crystal, in VASP (6 atoms): 182 s on 16 vCPUs (AMD EPYC).", "RPBE bands of a film, in VASP, 2 runs (42 to 43 atoms): 4,923 to 7,900 s each on 32 vCPUs (AMD EPYC, Intel Xeon).", "RPBE single point of a bulk crystal, in VASP (6 atoms): 209 s on 16 vCPUs (AMD EPYC).", "PBEsol relaxation of a film, in VASP, which ended unfinished (43 atoms): 10,289 s on 32 vCPUs (AMD EPYC).", "r²SCAN relaxation of a molecule, in VASP, 2 runs (2 atoms): 22 to 31 s each on 16 vCPUs (AMD EPYC).", "r²SCAN single point of a molecule, in VASP (2 atoms): 42 s on 16 vCPUs (AMD EPYC).", "PBEsol single point of a film, in VASP (42 atoms): 1,782 s on 32 vCPUs (AMD EPYC).", "PBEsol relaxation of a molecule, in VASP, 2 runs (2 atoms): 6 to 47 s each on 16 vCPUs (AMD EPYC).", "PBEsol single point of a molecule, in VASP (2 atoms): 12 s on 16 vCPUs (AMD EPYC).", "RPBE single point of a film, in VASP (42 atoms): 2,797 s on 32 vCPUs (AMD EPYC).", "RPBE relaxation of a molecule, in VASP, 2 runs (2 atoms): 8 to 17 s each on 16 vCPUs (AMD EPYC).", "RPBE single point of a molecule, in VASP (2 atoms): 12 s on 16 vCPUs (AMD EPYC)."]}